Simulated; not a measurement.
{"formula": "CsRbTl2Cl8", "space_group": "I-4", "property": "relaxed structure and formation energy", "method": {"name": "r²SCAN+rVV10", "program": "dft"}, "notes": ["A learned potential took the relaxation's first steps, and DFT finished it. No distortion of lower symmetry was looked for, except any that an order of spins or orbitals brings, so the crystal may be unstable against one.", "The values with spin–orbit coupling rest on a further run, with no atom moved. All the others leave it out.", "The hull is built from a list of measured and predicted phases of these elements, in the same method. Most of those were relaxed by a learned potential and then loosely by DFT, which in a few left the potential's cell as it was.", "Without spin–orbit coupling, which lowers free atoms of Tl, Pb, Bi and Po, the cohesive energy is too high.", "A label such as Tl1 counts that element's sites, in the structure's order.", "The formation energy is relative to bcc Cs, bcc Rb, hcp Tl and Cl₂ molecules.", "Our list of phases has no other structure of this formula, so none was compared.", "The gap of a halide in r²SCAN+rVV10 is typically 25 to 35% too narrow, by our tests."], "structure": {"cell": {"a": 7.209, "c": 15.446}, "sites": [["Cs", "2a", 0, 0, 0], ["Rb", "2c", 0, 0.5, 0.25], ["Tl", "2b", 0, 0, 0.5], ["Tl", "2d", 0, 0.5, 0.75], ["Cl", "8g", 0.1581, 0.2328, 0.4102], ["Cl", "8g", 0.1736, 0.7286, 0.8356]], "relaxed_in": "r²SCAN+rVV10", "before_relaxation": {"source": "a calculated one from the Alexandria database", "space_group": "I-4", "cell": {"a": 7.346, "c": 16.676}, "sites": [["Cs", "2a", 0, 0, 0], ["Rb", "2c", 0, 0.5, 0.25], ["Tl", "2b", 0, 0, 0.5], ["Tl", "2d", 0, 0.5, 0.75], ["Cl", "8g", 0.1417, 0.2399, 0.4161], ["Cl", "8g", 0.1552, 0.7375, 0.8304]]}}, "values": {"formation_energy_eV_per_atom": -1.433, "energy_above_hull_meV_per_atom": 35, "cohesive_energy_eV_per_atom": 2.83, "band_gap_eV": 2.93, "gap_is_direct": true, "least_direct_gap_eV": 2.93, "density_g_per_cm3": 3.77, "volume_Å3_per_atom": 33.45, "magnetic_order": "none", "formation_energy_with_spin_orbit_eV_per_atom": -1.423, "band_gap_with_spin_orbit_eV": 2.92, "least_direct_gap_with_spin_orbit_eV": 2.92, "dimensions_of_bonding": 3, "is_polar": false, "nearest_neighbours_Å": {"Tl–Cl": 2.46, "Rb–Cl": 3.33, "Cs–Cl": 3.42}, "neighbours": {"Cs": "8 Cl (4 at 3.42 and 4 at 3.44 Å) [CsCl₈ triangular dodecahedron]", "Rb": "8 Cl (4 at 3.33 and 4 at 3.34 Å) [RbCl₈ triangular dodecahedron]", "Tl1": "4 Cl at 2.46 Å [TlCl₄ tetrahedron]", "Tl2": "4 Cl at 2.46 Å [TlCl₄ tetrahedron, angles 107 to 115°]", "Cl1": "1 Tl at 2.46 Å, 1 Rb at 3.34 Å and 1 Cs at 3.42 Å", "Cl2": "1 Tl at 2.46 Å, 1 Rb at 3.33 Å and 1 Cs at 3.44 Å"}, "lowest_mixture_of_other_formulas": [{"formula": "Cs3Tl2Cl9", "space_group": "R-3c", "share_of_atoms": 0.389, "formation_energy_eV_per_atom": -1.647, "structure_is_from": "the Materials Project"}, {"formula": "Rb3Tl2Cl9", "space_group": "R-3c", "share_of_atoms": 0.389, "formation_energy_eV_per_atom": -1.59, "structure_is_by_analogy": true}, {"formula": "TlCl3", "space_group": "C2/m", "share_of_atoms": 0.222, "formation_energy_eV_per_atom": -0.939, "structure_is_from": "the Materials Project"}], "energy_above_that_mixture_meV_per_atom": 35}, "notes_on_the_results": {"notes": ["No moments survive from a start with parallel spins.", "The band gap is direct, at Γ."], "on_the_method": {"known_error": "On compounds with a large volume per atom in our tests, it missed measured formation enthalpies by 0.06 eV per atom and volumes by 1.7% on average. Its competing phases and elements may have used any of our builds. Put on one zero, their energies agreed within 0.13 meV per atom in nine of ten, but about one magnetic run in fifty ended in another state."}}, "run_times": {"relaxation_and_ground_state": ["The learned potential PET-MAD, first guess at the structure, which DFT may not use (12 atoms): 15 s on 4 vCPUs (AMD EPYC).", "r²SCAN+rVV10 single point, 3 runs (12 atoms): from 12 s (16 k-points) to 17 s (5×5×5 k-mesh) on 4 vCPUs, summing to 45 s.", "r²SCAN+rVV10 relaxation (12 atoms, 32 k-points, 6 steps): 10 s on 16 vCPUs (AMD EPYC).", "r²SCAN+rVV10 single point with band energies, 2 runs (12 atoms, 32 k-points): 9 s (bands at 3 k-points) and 61 s (bands at 24 k-points) on 4 vCPUs (Intel Xeon).", "r²SCAN+rVV10+SOC single point with band energies (12 atoms, 16 k-points, bands at 7 k-points): 12 s on 16 vCPUs (AMD EPYC).", "Together these used 15 vCPU-minutes."]}}